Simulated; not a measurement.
{"material": "amorphous SiO₂/largely crystalline HfO₂ with an oxide layer of 50% La and 50% Tm", "family": "dipole layers between amorphous silica and largely crystalline hafnia", "design": {"dopant": "La", "codopant": "Tm", "share": 50}, "added_cations_1e14_per_cm2": {"La": 3.63, "Tm": 3.63}, "method": "Learned potentials made this structure. NEP89 quenched the two films, and PET-MAD relaxed them, and then, with every mass set to 25 u, melted the middle of the stack at 5000 K, held it at 3200 K for 4.5 ps, cooled it to 1400 K in 9 ps and then to 100 K, and relaxed it. r²SCAN in our DFT code at 500 eV (PAW, Γ point, dipole correction) then relaxed it for up to 12 steps, towards 0.12 eV/Å. Atoms tagged 0 stayed where the potentials put them, and those tagged 2 moved as one body. The undoped stacks' and crystalline oxides' values were calculated beforehand in our DFT code, with the same PAW files. A threshold shift is the vacuum step of a blank, which is the same stack with a layer of HfO₂, less this stack's. The learned potential is poor for open 4f shells, so it melted Lu in place of Tm, and only the DFT relaxation tells the two apart. There Tm is trivalent, with its 4f electrons held in the core, so their levels are left out of the gap.", "check_against_measurements": "This method missed its check: for six elements, differences between mean shifts were 0.32 V off, where 0.25 was allowed and predicting no change gives 0.44. That supports a large change's direction, and not its size. The other quantities are unchecked. No measured shift was compared for Tm.", "limits": "There is no silicon channel, gate metal or fixed charge, and the layer was put at the interface by hand. The potentials have no explicit long-range electrostatics. PET-MAD's energies favour large dipoles more than r²SCAN's do, so it probably exaggerates differences between layers. The slab's free faces can set its gap. The melt's height is fixed by an assumed volume for each oxide, which the added thickness mostly repeats.", "note": "This is one small glass. Its step scatters from glass to glass by 0.6 to 1.2 V, depending on the layer, so only the mean of many is a prediction. A state's shares are as our DFT code divides it among the atoms, and another division would give other shares.", "caution": "Some of these results are doubtful; see the notes after them.", "zero_of_the_shifts": "The blank only adds HfO₂ to HfO₂, which should shift nothing, yet its vacuum step lies 0.26 ± 0.05 V from that of the stack with no layer, for an unknown cause. So the zero of these shifts is unsure by about that much, and those from the blank were mostly more negative than the measured ones.", "threshold_shift_of_all_cells_V": {"mean": -0.441, "standard_error": 0.075, "cells": 128, "mean_from_the_stack_with_no_layer": -0.177}, "r2SCAN": {"vacuum_step_hafnia_less_silica_eV": -0.186, "slab_gap_eV": 3.793, "highest_filled_state_shares": {"Si": 0.0, "O": 0.95, "Hf": 0.05, "La": 0.0, "Tm": 0.0}, "lowest_empty_state_shares": {"Si": 0.03, "O": 0.3, "Hf": 0.02, "La": 0.63, "Tm": 0.01}, "threshold_shift_V": -1.593, "largest_force_left_eV_per_angstrom": 0.109, "dopants": {"La": {"effective_coordination_number": 4.51, "oxygen_bond_angstrom": 2.374, "share_of_its_oxygens_on_Si": 0.79, "share_of_its_oxygens_on_Hf": 0.21}, "Tm": {"effective_coordination_number": 5.57, "oxygen_bond_angstrom": 2.206, "share_of_its_oxygens_on_Si": 0.4, "share_of_its_oxygens_on_Hf": 0.55}}, "Si_O_Si_bridges": 40, "oxygens_on_one_Si": 16, "O_O_bonds": 0}, "structure_from_the_learned_potentials": {"cell_angstrom": [10.5, 10.5, 29.0], "elements": "Si O O Si O O O O O O O O O O Si O O O O Si O Si O Si O O O Si O O Si O Si Si O O O O O Si O O Si Si Si Si Si O O O O O O Si Si O O O Si Si Si Si O O O O O O Si Si O O O O O Hf O O Hf Hf O O O Hf Hf O Hf O Hf O O Hf O O O O O O O O O O Hf Hf O Hf O Hf Hf Hf O O Hf O O O O O O O O Hf O O O O O O Hf O O Hf O Hf Hf O Hf O Hf Hf Hf O O O O La Tm La O La Tm Tm O O La O O O O O O Tm O O", "tags": "01100000110010110111111101010010011001101110101111100110110000110000011012222112121222122211122222122121112111112111221112112121122211112221212211111111111111111111", "positions_angstrom": [[5.218, 5.362, 7.863], [3.744, 4.594, 16.67], [0.692, 4.55, 9.384], [4.324, 3.213, 5.974], [1.137, 1.319, 5.79], [6.629, 0.207, 5.992], [0.399, 10.289, 7.944], [4.559, 6.758, 7.304], [3.038, 3.136, 10.079], [3.872, 1.742, 14.587], [2.836, 3.386, 5.332], [2.194, 7.564, 6.52], [1.931, 8.685, 13.923], [7.838, 1.337, 8.11], [1.588, 3.234, 9.227], [8.979, 5.87, 10.012], [4.456, 1.588, 6.103], [9.044, 9.308, 9.645], [5.189, 9.301, 10.352], [0.219, 6.104, 13.662], [5.341, 5.551, 9.435], [4.272, 9.961, 9.225], [3.194, 0.433, 9.878], [6.452, 3.21, 11.73], [0.028, 6.51, 5.372], [1.019, 1.961, 10.182], [10.154, 7.907, 7.525], [4.869, 5.323, 15.773], [5.563, 3.87, 5.098], [4.366, 4.037, 7.397], [2.57, 1.66, 10.69], [4.326, 9.26, 6.151], [7.028, 4.199, 5.8], [9.608, 4.828, 8.987], [9.99, 10.161, 12.206], [3.38, 8.829, 8.516], [7.637, 2.713, 6.008], [6.231, 7.174, 11.346], [5.794, 4.727, 11.788], [1.472, 2.885, 6.069], [3.711, 6.358, 11.486], [2.816, 1.151, 12.195], [6.008, 8.8, 11.649], [0.607, 7.782, 6.202], [5.392, 2.463, 14.421], [0.201, 0.11, 6.323], [8.851, 10.079, 11.066], [7.928, 3.457, 12.295], [9.682, 7.352, 13.647], [5.553, 2.37, 12.776], [2.065, 3.322, 13.33], [1.792, 2.91, 7.66], [9.182, 0.542, 6.011], [5.153, 5.979, 10.962], [7.948, 2.11, 9.516], [9.522, 5.233, 7.421], [6.522, 2.611, 10.21], [8.89, 3.378, 9.233], [10.381, 8.952, 8.757], [7.81, 1.194, 6.508], [5.103, 0.162, 6.544], [3.623, 8.076, 7.091], [0.939, 8.477, 9.861], [8.565, 1.158, 10.691], [5.194, 0.178, 8.152], [0.514, 9.245, 5.487], [6.644, 5.122, 7.095], [0.252, 3.848, 5.595], [9.777, 5.136, 5.834], [2.484, 1.818, 13.679], [6.357, 1.414, 15.135], [8.309, 4.967, 5.112], [0.024, 9.804, 20.136], [5.377, 8.442, 22.077], [5.378, 5.723, 21.893], [1.88, 6.977, 23.474], [1.88, 5.724, 21.893], [1.603, 4.672, 18.242], [7.227, 3.168, 18.712], [5.375, 1.722, 23.466], [6.654, 6.947, 19.31], [3.625, 0.429, 23.831], [3.652, 9.859, 20.211], [7.126, 9.56, 22.363], [0.128, 4.315, 22.38], [1.874, 3.197, 22.084], [7.91, 0.633, 16.565], [7.124, 2.869, 23.9], [8.874, 1.722, 23.469], [8.877, 3.2, 22.088], [0.107, 7.172, 19.805], [3.348, 3.493, 18.34], [7.244, 9.828, 20.258], [7.126, 8.124, 23.897], [1.87, 0.474, 21.88], [8.881, 5.728, 21.899], [8.874, 0.475, 21.88], [1.879, 8.444, 22.076], [0.148, 4.588, 20.275], [0.125, 2.869, 23.902], [5.375, 0.471, 21.879], [7.206, 1.866, 20.175], [3.627, 4.312, 22.373], [1.954, 0.8, 19.693], [9.848, 4.737, 13.431], [5.319, 5.605, 19.837], [3.629, 8.126, 23.895], [1.751, 6.025, 19.717], [5.603, 0.424, 19.646], [0.042, 3.344, 18.676], [7.102, 4.565, 20.305], [3.454, 4.483, 20.155], [5.378, 6.976, 23.476], [3.731, 6.962, 19.646], [1.838, 7.358, 18.014], [3.877, 1.731, 19.367], [7.124, 0.427, 23.836], [3.63, 5.68, 23.848], [5.459, 9.253, 18.361], [8.934, 10.013, 17.979], [0.094, 1.851, 20.022], [3.628, 9.56, 22.359], [8.897, 2.012, 17.97], [3.772, 8.578, 16.494], [7.128, 5.681, 23.853], [7.01, 9.347, 16.068], [8.878, 8.447, 22.085], [1.852, 9.891, 18.314], [8.899, 0.587, 19.773], [5.378, 3.196, 22.081], [0.135, 5.681, 23.856], [1.874, 1.722, 23.467], [4.076, 6.219, 14.665], [3.482, 8.64, 18.528], [6.89, 7.843, 17.515], [8.814, 4.449, 18.316], [0.129, 9.562, 22.361], [0.122, 0.427, 23.836], [8.88, 6.979, 23.481], [0.019, 8.601, 18.288], [7.127, 4.314, 22.378], [9.118, 0.866, 14.949], [3.625, 2.87, 23.897], [0.132, 8.125, 23.895], [1.736, 2.202, 18.133], [9.83, 2.284, 13.256], [10.492, 9.554, 14.357], [2.196, 8.382, 11.669], [8.786, 7.418, 17.897], [8.29, 5.894, 12.092], [2.851, 5.269, 13.235], [8.747, 6.077, 19.71], [5.967, 6.291, 16.529], [1.309, 5.803, 14.808], [4.926, 9.797, 15.057], [0.32, 8.676, 16.239], [6.38, 1.335, 17.848], [1.203, 6.302, 12.345], [7.5, 9.406, 11.738], [1.222, 1.024, 14.246], [5.422, 4.063, 18.47], [2.064, 7.509, 15.823], [5.52, 4.01, 14.897], [5.088, 9.004, 12.919]]}, "structure_after_r2SCAN": {"cell_angstrom": [10.5, 10.5, 29.0], "elements": "Si O O Si O O O O O O O O O O Si O O O O Si O Si O Si O O O Si O O Si O Si Si O O O O O Si O O Si Si Si Si Si O O O O O O Si Si O O O Si Si Si Si O O O O O O Si Si O O O O O Hf O O Hf Hf O O O Hf Hf O Hf O Hf O O Hf O O O O O O O O O O Hf Hf O Hf O Hf Hf Hf O O Hf O O O O O O O O Hf O O O O O O Hf O O Hf O Hf Hf O Hf O Hf Hf Hf O O O O La Tm La O La Tm Tm O O La O O O O O O Tm O O", "tags": "01100000110010110111111101010010011001101110101111100110110000110000011012222112121222122211122222122121112111112111221112112121122211112221212211111111111111111111", "positions_angstrom": [[5.218, 5.362, 7.863], [3.713, 4.609, 16.521], [0.704, 4.622, 9.356], [4.324, 3.213, 5.974], [1.137, 1.319, 5.79], [6.629, 0.207, 5.992], [0.399, 10.289, 7.944], [4.559, 6.758, 7.304], [3.011, 3.188, 10.082], [3.839, 1.779, 14.492], [2.836, 3.386, 5.332], [2.194, 7.564, 6.52], [1.896, 8.62, 13.831], [7.838, 1.337, 8.11], [1.567, 3.286, 9.218], [8.935, 5.869, 10.012], [4.456, 1.588, 6.103], [9.018, 9.316, 9.591], [5.021, 9.415, 10.45], [0.233, 6.049, 13.535], [5.361, 5.544, 9.42], [4.214, 10.012, 9.208], [3.101, 0.53, 9.702], [6.441, 3.237, 11.659], [0.028, 6.51, 5.372], [0.98, 2.021, 10.175], [10.154, 7.907, 7.525], [4.836, 5.34, 15.626], [5.563, 3.87, 5.098], [4.366, 4.037, 7.397], [2.537, 1.69, 10.641], [4.326, 9.26, 6.151], [7.028, 4.199, 5.8], [9.606, 4.856, 8.992], [9.973, 10.12, 12.124], [3.38, 8.829, 8.516], [7.637, 2.713, 6.008], [6.202, 7.249, 11.266], [5.827, 4.775, 11.757], [1.472, 2.885, 6.069], [3.711, 6.337, 11.427], [2.841, 1.095, 12.104], [5.963, 8.854, 11.644], [0.607, 7.782, 6.202], [5.36, 2.482, 14.282], [0.201, 0.11, 6.323], [8.827, 10.093, 11.005], [7.901, 3.442, 12.26], [9.692, 7.298, 13.549], [5.477, 2.385, 12.634], [1.955, 3.232, 13.181], [1.792, 2.91, 7.66], [9.182, 0.542, 6.011], [5.168, 6.013, 10.928], [7.968, 2.142, 9.49], [9.522, 5.233, 7.421], [6.535, 2.668, 10.131], [8.945, 3.376, 9.201], [10.381, 8.952, 8.757], [7.81, 1.194, 6.508], [5.103, 0.162, 6.544], [3.623, 8.076, 7.091], [0.932, 8.468, 9.843], [8.574, 1.184, 10.662], [5.194, 0.178, 8.152], [0.514, 9.245, 5.487], [6.644, 5.122, 7.095], [0.252, 3.848, 5.595], [9.777, 5.136, 5.834], [2.451, 1.762, 13.58], [6.362, 1.479, 15.0], [8.309, 4.967, 5.112], [-0.007, 9.752, 19.978], [5.336, 8.379, 21.908], [5.337, 5.66, 21.724], [1.839, 6.915, 23.306], [1.838, 5.661, 21.724], [1.567, 4.613, 18.07], [7.184, 3.117, 18.542], [5.334, 1.659, 23.297], [6.6, 6.874, 19.129], [3.584, 0.366, 23.662], [3.613, 9.812, 20.053], [7.085, 9.497, 22.194], [0.086, 4.252, 22.212], [1.833, 3.134, 21.915], [7.906, 0.614, 16.427], [7.083, 2.806, 23.732], [8.833, 1.659, 23.3], [8.836, 3.138, 21.919], [0.077, 7.113, 19.65], [3.309, 3.435, 18.167], [7.207, 9.765, 20.079], [7.085, 8.061, 23.728], [1.829, 0.411, 21.711], [8.84, 5.666, 21.73], [8.833, 0.412, 21.711], [1.838, 8.381, 21.908], [0.104, 4.53, 20.098], [0.084, 2.806, 23.733], [5.334, 0.408, 21.71], [7.17, 1.809, 19.998], [3.586, 4.249, 22.204], [1.908, 0.744, 19.529], [9.83, 4.711, 13.295], [5.28, 5.531, 19.676], [3.588, 8.063, 23.727], [1.711, 5.956, 19.562], [5.562, 0.376, 19.48], [0.007, 3.287, 18.504], [7.063, 4.498, 20.13], [3.417, 4.412, 19.976], [5.337, 6.913, 23.307], [3.707, 6.89, 19.504], [1.818, 7.298, 17.89], [3.84, 1.674, 19.192], [7.083, 0.365, 23.667], [3.589, 5.618, 23.679], [5.42, 9.208, 18.199], [8.905, 9.959, 17.823], [0.045, 1.799, 19.844], [3.587, 9.498, 22.19], [8.853, 1.959, 17.786], [3.735, 8.515, 16.385], [7.087, 5.618, 23.684], [7.001, 9.327, 15.924], [8.837, 8.384, 21.916], [1.82, 9.834, 18.163], [8.86, 0.523, 19.62], [5.336, 3.133, 21.912], [0.094, 5.619, 23.687], [1.833, 1.659, 23.299], [4.017, 6.242, 14.544], [3.445, 8.573, 18.41], [6.875, 7.823, 17.38], [8.775, 4.389, 18.133], [0.088, 9.5, 22.192], [0.081, 0.364, 23.667], [8.839, 6.916, 23.312], [-0.01, 8.542, 18.146], [7.086, 4.252, 22.209], [9.12, 0.829, 14.818], [3.584, 2.807, 23.728], [0.091, 8.062, 23.726], [1.701, 2.139, 17.964], [9.827, 2.276, 13.145], [10.471, 9.515, 14.271], [2.228, 8.34, 11.634], [8.751, 7.376, 17.752], [8.23, 5.919, 12.11], [2.854, 5.168, 13.139], [8.71, 6.011, 19.543], [5.97, 6.284, 16.34], [1.301, 5.694, 14.684], [4.893, 9.845, 15.079], [0.3, 8.578, 16.113], [6.331, 1.268, 17.678], [1.232, 6.236, 12.241], [7.443, 9.485, 11.658], [1.234, 0.931, 14.164], [5.386, 4.002, 18.286], [2.067, 7.401, 15.706], [5.457, 4.045, 14.707], [5.127, 8.998, 12.975]]}, "notes_on_the_results": {"known_limit": "Where our DFT code holds a lanthanide's 4f shell in the core, it uses pslibrary's PAW files with an added f projector. That projector was set by agreement with VASP, so a repeat in VASP isn't wholly independent. "}, "run_times": ["melt and quench of 2 cells with the learned potential PET-MAD, 64 runs (164 atoms): 2,121 to 5,505 s each on 4 vCPUs (AMD EPYC, Intel Xeon).", "r²SCAN relaxation in our DFT code, 128 runs (164 atoms): 119 to 1,366 s each on 16 vCPUs (AMD EPYC, Intel Xeon).", "HSE06 single point in our DFT code, 4 runs (164 atoms): 464 to 1,400 s each on 16 vCPUs (AMD EPYC, Intel Xeon)."]}